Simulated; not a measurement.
{"formula": "CaCu9Ag2", "space_group": "R-3m", "property": "Bader charges", "method": {"name": "r²SCAN, with Bader's analysis of the density", "program": "our DFT code", "known_error": "In our tests on over 100 crystals, our DFT code's and VASP's mean charges of an element differed by 0.01 e in the median, and by about 0.3 e at most, in perchlorates, where our DFT code's match a calculation with all the electrons."}, "notes": ["Sites are numbered by element in the order of the structure's list, and are given only where an element's atoms differ by 0.05 e or more.", "A Bader charge is not an oxidation state: in a salt it's usually smaller, and in an alloy it also counts how the atoms share the space.", "Our own script averages the atoms' charges, and gives any maximum of the density on a bond between two like atoms of a non-metal or metalloid to those atoms.", "Electrons between the atoms, as in an electride, count as an atom's unless the density has a maximum there."], "values": {"mean_charges_e": {"Ca": 1.39, "Cu": -0.14, "Ag": -0.05}, "charges_of_unlike_sites_e": {"Cu1": -0.01, "Cu2": -0.26, "Cu3": -0.12}, "mean_basin_volumes_Å3": {"Ca": 12.6, "Cu": 13.3, "Ag": 17.8}}, "structure": {"cell": {"a": 4.95, "c": 23.769}, "sites": [["Ca", "3a", 0, 0, 0], ["Cu", "3b", 0, 0, 0.5], ["Cu", "6c", 0, 0, 0.3337], ["Cu", "18h", 0.1651, 0.8349, 0.2484], ["Ag", "6c", 0, 0, 0.1457]], "relaxed_in": "r²SCAN", "starting_structure": "a calculated one from the Alexandria database"}, "ground_state": {"method": "r²SCAN", "program": "our DFT code", "energy_above_hull_meV_per_atom": 37, "magnetic_order": "none"}, "run_times": {"this_property": ["Our DFT code, r²SCAN single point with Bader charges (12 atoms, 500 k-points): 60 s on 4 vCPUs (Intel Xeon)."]}}